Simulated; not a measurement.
{"formula": "BeIn2Po4", "space_group": "I-4", "property": "band gap", "method": {"name": "HSE06, without phonons or spin–orbit coupling, but for the values that name the coupling", "program": "dft", "known_error": "We have no test against measurement on compounds of Po or At, and in our tests on 56 of Tl, Pb or Bi, HSE06 without spin–orbit coupling missed the measured gap by 0.5 eV on average, and was usually too wide."}, "notes": ["The change that spin–orbit coupling makes to the gap is from HSE06 made self-consistent with it.", "In our tests on 16 gaps under 4 eV, HSE06 with the coupling was 0.2 eV narrower than measured on average, and it can be 1 eV narrower in an ionic crystal.", "The remaining notes are on the crystal's structure and ground state.", "Nearly all the compounds of Po from which the hull is built are copies of like elements' compounds, so a missing competing phase is likelier than usual."], "caution": "Some of these results are doubtful; see the notes after them.", "structure": {"cell": {"a": 6.188, "c": 12.525}, "sites": [["Be", "2a", 0, 0, 0], ["In", "2b", 0, 0, 0.5], ["In", "2c", 0, 0.5, 0.25], ["Po", "8g", 0.1933, 0.2569, 0.8713]], "relaxed_in": "r²SCAN+rVV10", "starting_structure": "a guess, made by putting other elements into another crystal's structure, with its cell estimated from like compounds, by learned potentials and a fit to DFT's volumes"}, "values": {"band_gap_eV": 0.86, "gap_type": "direct", "valence_top_at": "Γ", "conduction_bottom_at": "Γ", "least_direct_gap_eV": 0.86, "band_gap_with_spin_orbit_eV": 0.0}, "ground_state": {"method": "r²SCAN+rVV10", "program": "dft", "energy_above_hull_meV_per_atom": 0, "band_gap_eV": 0.63, "band_gap_with_spin_orbit_eV": 0.0, "magnetic_order": "none"}, "notes_on_the_results": {"notes": ["With the coupling, any gap is under 0.05 eV."]}, "run_times": {"this_property": ["HSE06 single point with band energies, 3 runs (7 atoms): from 25 s (32 k-points, bands at 3 k-points) to 69 s (4×4×4 k-mesh, bands at 2 k-points) on 16 vCPUs (Intel Xeon), summing to 2.3 min.", "HSE06+SOC single point with band energies (7 atoms, 4×4×4 k-mesh, bands at 2 k-points): 10 min on 32 vCPUs (Intel Xeon).", "Together these used 5.9 vCPU-hours."]}}